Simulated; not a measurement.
{"formula": "Ta5Si3B", "space_group": "P6_3/mcm", "property": "electric field gradients and quadrupole couplings", "method": {"name": "r²SCAN", "program": "dft", "known_error": "In our tests on 74 crystals, 83 quadrupole couplings of various elements lay typically 10% from the measured ones, and within 25% four times in five, though small ones can be far off."}, "notes": ["The gradients are for atoms at rest. Vzz is the tensor's principal value of largest size. A coupling is the size of eQVzz/h, for the isotope's tabulated quadrupole moment Q (Stone, IAEA, INDC(NDS)-0833, 2021). A site's number counts its element's sites in the structure's order.", "Spin–orbit coupling is left out, which can move the gradients at and beside Ta. In our tests it moved some heavy elements' by next to nothing, and Bi's in Bi₂Se₃ by over half."], "caution": "Some of these results are doubtful; see the notes after them.", "structure": {"cell": {"a": 7.581, "c": 5.256}, "sites": [["Ta", "4d", "1/3", "2/3", 0], ["Ta", "6g", 0.2474, 0, 0.25], ["Si", "6g", 0.5971, 0, 0.25], ["B", "2b", 0, 0, 0]], "relaxed_in": "r²SCAN", "starting_structure": "a guess, made by putting other elements into another crystal's structure, and relaxing or resizing it with learned potentials"}, "values": {"sites": {"Ta1": {"Vzz_1e21_V_per_m2": -14.6, "asymmetry": 0.0, "isotope": "181Ta", "quadrupole_coupling_size_MHz": 1118, "highest_NQR_line_MHz": 240}, "Ta2": {"Vzz_1e21_V_per_m2": -13.5, "asymmetry": 0.49, "isotope": "181Ta", "quadrupole_coupling_size_MHz": 1031, "highest_NQR_line_MHz": 216}, "Si": {"Vzz_1e21_V_per_m2": 3.68, "asymmetry": 0.73}, "B": {"Vzz_1e21_V_per_m2": 0.68, "asymmetry": 0.0, "Vzz_axis": "along c", "isotope": "11B", "quadrupole_coupling_size_MHz": 0.671, "highest_NQR_line_MHz": 0.336}}}, "ground_state": {"method": "r²SCAN", "program": "dft", "energy_above_hull_meV_per_atom": 10, "magnetic_order": "none"}, "notes_on_the_results": {"notes": ["By Löwdin's projections, B's p orbital along the axis of Vzz holds 0.79 electrons, and the two across it 0.92 each on average. These counts move charge from anions to cations, so they compare only between sites with like neighbours, and to about 0.03 electron. In our tests an imbalance of under 0.2 electron followed the gradient poorly.", "At Ta1, Ta2 and Si, a coarser mesh of k-points may change the gradient by up to a quarter, or by 0.04 × 10²¹ V/m² where it is small."]}, "run_times": {"this_property": ["r²SCAN single point with electric field gradients, 2 runs (18 atoms): 8 s (490 k-points) and 13 s (972 k-points) on 16 vCPUs (AMD EPYC).", "r²SCAN single point (18 atoms, 490 k-points): 10 s on 16 vCPUs (AMD EPYC).", "Together these used 8.3 vCPU-minutes."]}}